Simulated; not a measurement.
{"formula": "ScAl2B28", "space_group": "P1", "property": "band gap under pressure", "method": {"name": "r²SCAN, from cells of slightly less and more volume with the shape and atoms relaxed, at 0 K", "program": "dft", "known_error": "In our tests of r²SCAN on nine mostly stiff crystals without moments, the gap's dE/d ln V was on average 1.0 eV from the measured one and its dE/dP 7 meV per GPa, though a soft crystal's error per GPa can be many times that."}, "notes": ["The remaining notes are on the crystal's structure and ground state.", "In an intermetallic compound, boride, carbide or silicide of a transition metal, the gap in r²SCAN can be too wide as well as too narrow."], "caution": "The crystal's structure or ground state is in some doubt; see the notes after the results.", "structure": {"cell": {"a": 7.198, "b": 7.183, "c": 10.921, "alpha": 100.92, "beta": 102.98, "gamma": 111.59}, "sites": [["Sc", "1a", 0.0181, 0.0079, 0.0121], ["Sc", "1a", 0.4825, 0.8036, 0.6791], ["Al", "1a", 0.2327, 0.3963, 0.8365], ["Al", "1a", 0.5563, 0.0549, 0.5022], ["Al", "1a", 0.5136, 0.4142, 0.1023], ["Al", "1a", 0.7866, 0.4302, 0.3601], ["B", "1a", 0.0414, 0.3197, 0.3947], ["B", "1a", 0.0416, 0.1821, 0.241], ["B", "1a", 0.0478, 0.4448, 0.2651], ["B", "1a", 0.1194, 0.7719, 0.518], ["B", "1a", 0.1206, 0.0101, 0.4886], ["B", "1a", 0.125, 0.7848, 0.6849], ["B", "1a", 0.1304, 0.0337, 0.7628], ["B", "1a", 0.1336, 0.1713, 0.6393], ["B", "1a", 0.2001, 0.1768, 0.3971], ["B", "1a", 0.2014, 0.3765, 0.0225], ["B", "1a", 0.2038, 0.6029, 0.4327], ["B", "1a", 0.2093, 0.6347, 0.769], ["B", "1a", 0.2143, 0.3734, 0.1858], ["B", "1a", 0.2343, 0.802, 0.0493], ["B", "1a", 0.2749, 0.0149, 0.6488], ["B", "1a", 0.2953, 0.4386, 0.5119], ["B", "1a", 0.3, 0.1801, 0.9248], ["B", "1a", 0.3004, 0.2032, 0.2634], ["B", "1a", 0.3052, 0.4432, 0.6726], ["B", "1a", 0.3088, 0.6326, 0.2996], ["B", "1a", 0.38, 0.6509, 0.0551], ["B", "1a", 0.3805, 0.7813, 0.9311], ["B", "1a", 0.3872, 0.0292, 0.0133], ["B", "1a", 0.386, 0.0377, 0.1798], ["B", "1a", 0.3891, 0.8032, 0.2094], ["B", "1a", 0.462, 0.364, 0.4306], ["B", "1a", 0.4674, 0.6258, 0.4543], ["B", "1a", 0.4686, 0.4874, 0.3043], ["B", "1a", 0.5417, 0.19, 0.7404], ["B", "1a", 0.5444, 0.3293, 0.8952], ["B", "1a", 0.5458, 0.4498, 0.7659], ["B", "1a", 0.6218, 0.0111, 0.9883], ["B", "1a", 0.6247, 0.7768, 0.0179], ["B", "1a", 0.6262, 0.7855, 0.1856], ["B", "1a", 0.6305, 0.1659, 0.143], ["B", "1a", 0.6311, 0.033, 0.2651], ["B", "1a", 0.7024, 0.1842, 0.8966], ["B", "1a", 0.7047, 0.3797, 0.5245], ["B", "1a", 0.7097, 0.6098, 0.9352], ["B", "1a", 0.7141, 0.6397, 0.2744], ["B", "1a", 0.7166, 0.3803, 0.685], ["B", "1a", 0.7342, 0.8032, 0.5493], ["B", "1a", 0.7763, 0.0126, 0.1489], ["B", "1a", 0.7997, 0.4462, 0.0161], ["B", "1a", 0.8033, 0.1827, 0.4258], ["B", "1a", 0.806, 0.2153, 0.7633], ["B", "1a", 0.8097, 0.637, 0.8014], ["B", "1a", 0.8131, 0.4403, 0.1755], ["B", "1a", 0.8799, 0.6488, 0.5597], ["B", "1a", 0.8774, 0.7854, 0.4352], ["B", "1a", 0.8896, 0.0348, 0.513], ["B", "1a", 0.8888, 0.0458, 0.6797], ["B", "1a", 0.8877, 0.8093, 0.71], ["B", "1a", 0.9641, 0.3738, 0.932], ["B", "1a", 0.9694, 0.6314, 0.9583], ["B", "1a", 0.971, 0.4968, 0.8016]], "relaxed_in": "r²SCAN", "starting_structure": "a guess, made by putting other elements into another crystal's structure, and relaxing or resizing it with learned potentials"}, "values": {"gap_slope_with_pressure_meV_per_GPa": -13.5, "gap_slope_with_log_volume_eV": 2.62, "least_direct_gap_slope_with_log_volume_eV": null, "hydrostatic_bulk_modulus_GPa": 193}, "ground_state": {"method": "r²SCAN", "program": "dft", "energy_above_hull_meV_per_atom": 0, "band_gap_eV": 0.33, "magnetic_order": "none"}, "notes_on_the_results": {"notes": ["With 1% less and more volume (steps of 0.01 in ln V), and the shape and atoms relaxed, the pressure changes by +1.97 and −1.90 GPa, which is a bulk modulus of 193 GPa. Each 1% of volume changes a by 0.36%, b by 0.34% and c by 0.31%, and the angles too.", "The r²SCAN gap changes by −27 meV when squeezed and by +25 meV when stretched, so dE/d ln V is 2.62 eV and dE/dP is −13.5 meV per GPa.", "The least direct gap is given no slope, since the cell folds the bands of a smaller one.", "The remaining notes are on the crystal's structure and ground state.", "The crystal's relaxation moved far from the starting structure."]}, "run_times": {"this_property": ["r²SCAN relaxation in a fixed cell, 9 runs (62 atoms, 100 k-points): from 81 s (2 steps) to 3.8 min (6 steps) on 16 vCPUs (Intel Xeon), summing to 26 min.", "r²SCAN single point with band energies, 3 runs (62 atoms, 60 k-points, bands at 55 k-points): 46 to 52 s each on 16 vCPUs (Intel Xeon), summing to 2.4 min.", "Together these used 7.5 vCPU-hours."]}}